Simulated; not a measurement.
{"formula": "ZnSiAsP", "space_group": "I2_12_12_1", "property": "point defect", "of": {"defect": "Li on Zn's site"}, "method": {"name": "DD-RSH-CAM supercell at one k-point, with the atoms held where r²SCAN left them after a search in PBEsol, and corrected for its size", "program": "VASP 6.6.1, with our DFT code for the band gap and the permittivities, and pydefect 0.10.1 for the correction", "known_error": "Four deep acceptors' levels were 0.4 to 1.2 eV deeper than measured."}, "notes": ["Charges from +1 to −1 were calculated, in a supercell of 48 atoms whose images lie 10.2 Å apart. There, at one mean-value k-point, away from Γ, VASP relaxed eight defect structures with PBEsol, and then, with r²SCAN, the best at each charge that the defect held. A relaxation stops, often at its first step in the second functional, once it is predicted to gain under 4 meV more in the first or 8 meV in the second, and that gain is counted. One that runs out of steps may have up to 50 meV left. The size correction (after Kumagai and Oba) uses a static permittivity of 11.9.", "Only the nearest neighbours are listed, so longer bonds may be left out.", "A shallow level's depth isn't the hybrid's own, since the model takes its mass and permittivity from the study in r²SCAN.", "The remaining notes are on the crystal's structure and ground state.", "The gap in r²SCAN is typically 20 to 30% too narrow, by our tests."], "caution": "Some of these results are doubtful; see the notes after them.", "values": {"host_band_gap_eV": 1.85, "stable_charges": [0, -1], "transition_levels": [{"charges": "0/-1", "above_valence_band_eV": 0.04, "below_conduction_band_eV": 1.81, "kind": "shallow acceptor"}]}, "structure": {"cell": {"a": 5.471, "b": 5.509, "c": 10.694}, "sites": [["Zn", "4c", 0, 0.25, 0.1175], ["Si", "4c", 0, 0.25, 0.6213], ["As", "4a", 0.26, 0, 0.25], ["P", "4b", 0.25, 0.5197, 0]], "relaxed_in": "r²SCAN", "starting_structure": "a calculated one from the Materials Project"}, "ground_state": {"method": "r²SCAN", "program": "our DFT code", "energy_above_hull_meV_per_atom": 8, "magnetic_order": "none"}, "notes_on_the_results": {"notes": ["VASP then ran DD-RSH-CAM on two of the defect's structures and on the perfect cell, with the atoms held. Those are the states that were stable in r²SCAN or might become so, and the hybrid hasn't tested any other charge. The valence-band top is the perfect cell's highest level, moved by r²SCAN's step from its k-point to the true top, and the gap of 1.9 eV is DD-RSH-CAM's by our DFT code. DD-RSH-CAM's share of exact exchange falls from 100% at short range to 10% at long range, which is the inverse of the crystal's electronic permittivity, and is half way between at 0.4 Å.", "As the Fermi level rises through the gap, the defect's charge goes from 0 to −1. (0/−1) is shallow: no deeper state of its hole was found, and a hydrogen-like model with a calculated band mass of 0.41 free-electron masses binds it by roughly 0.039 eV. No positive state was found to be stable in the gap.", "Counting from the valence-band top, the study from r²SCAN's energies, in HSE06's gap of 1.8 eV, has (0/−1) shallow, about 0.039 eV from the valence-band top by a hydrogen-like model.", "At a charge of −1, it has 2 P at 2.39 Å and 2 As at 2.43 Å, where Zn had 2 P at 2.38 Å and 2 As at 2.44 Å.", "In DD-RSH-CAM some of the charge is in a band at a charge of 0, so that state is left out.", "These further numbers aren't settled. A state at a charge of 0 isn't counted, since some of the charge is in a band. If it is counted, then by DD-RSH-CAM's own states, at 0 and −1, (0/−1) lies 0.20 eV above the valence-band top. The energy of so spread a hole depends on the cell. At its one k-point, the perfect crystal's highest filled level lies 0.15 eV below the valence-band top, and the hole gains up to 0.19 eV by exchange with itself."]}, "run_times": {"this_property": ["Our DFT code, r²SCAN DFPT permittivity and Born charges with their ground state (8 atoms, 128 k-points, 432-point k-mesh for the density and further k-points of its own for the field's response): 26 s on 16 vCPUs (AMD EPYC).", "Our DFT code, RPA@r²SCAN dielectric matrix at one q-point with its ground state (8 atoms, 4 k-points, 672 empty bands, 150 eV screening cutoff): 10 s on 16 vCPUs (AMD EPYC).", "Our DFT code, DD-RSH-CAM single point (8 atoms, 5×5×5 k-mesh): 56 s on 16 vCPUs (AMD EPYC).", "Our DFT code, DD-RSH-CAM's screened stand-in single point with band energies (8 atoms, 5×5×5 k-mesh, bands at 3 k-points): 1.7 min on 16 vCPUs (AMD EPYC).", "Our DFT code, r²SCAN single point (8 atoms, 72 k-points): 11 s on 4 vCPUs (Intel Xeon Platinum 8259CL).", "Our DFT code, HSE06 single point with band energies (8 atoms, 5×5×5 k-mesh, bands at 3 k-points): 69 s on 16 vCPUs (AMD EPYC).", "Our DFT code, r²SCAN single point with band energies (8 atoms, 128 k-points, bands at 4 k-points): 10 s on 4 vCPUs (AMD EPYC).", "Our DFT code, r²SCAN DFPT Γ-point phonons, permittivity and Born charges with their ground state (8 atoms, 128 k-points, 432-point k-mesh for the density and further k-points of its own for the field's response): 43 s on 16 vCPUs (AMD EPYC).", "pydefect, finite-size charge corrections, 8 runs: 2 s each on 4 vCPUs (AMD EPYC), summing to 16 s.", "Its runs, timed or not, include those on the perfect crystal, and the semilocal search for the defect's structures."]}}